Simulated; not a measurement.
{"case": "Se in place of Si at the interface of SiO₂ on Si(001), abrupt model", "method": "The results below are calculated by density functional theory, and not measured. Each follows the name of its functional. The learned potential PET-MAD relaxed 284 starting structures. From its lowest, undistorted sites and displacements of the best, r²SCAN in our DFT code (PAW, 500 eV, Gaussian smearing of 0.1 eV) relaxed 37 to 0.02 eV/Å on a shifted 3×3 k-mesh, and gave the listed sites' values on 6×6. The slab has a dipole correction. Its two ends are held, at the distance that PET-MAD's relaxation or else the clean cell gave, unless r²SCAN's stress across it was over 0.3 GPa and so reset that. HSE06, also in our DFT code, ran on the whole cell at r²SCAN's structures. Its value is its difference from r²SCAN on 3×3, added to r²SCAN's. Taking that on 2×2 instead moves the energies and shifts that are given by up to 0.01 eV. For the lower density, only each region's lowest site, and any undistorted rival of a distorted one, were relaxed again by r²SCAN in a wider cell, with spin where they had it and values on 2×2. The meshes leave a change of under about 0.03 eV between the densities unresolved. A site has spin only where a moment is given. Nothing has spin–orbit coupling.", "check_against_measurements": "This method failed its check against measurements: at Si/SiO₂, r²SCAN missed six segregation energies from silicon's interior by 0.46 eV (root mean square), binding all five donors and acceptors 0.4 to 0.5 eV too weakly, and HSE06 did no better. Four energies that involve the oxide's interior put the dopant 2.5 to 4.6 eV too high there, and five potential steps missed measured changes in the band offset, mostly at unknown densities of dopant, by 1.06 eV, against 0.64 eV for guessing no change. No measurement tested the offsets themselves, which site is lowest, or any interface but SiO₂ on Si and on SiC.", "numerical_checks": "In 13 cases at insulators, r²SCAN single points in VASP came within 0.06 eV of our DFT code's for one segregation energy each and any shift, and a finer k-mesh moved those by up to 0.03 eV. A longer search found one lower site for that energy, of N by 0.18 eV, and a form of Se in Si that only a dense sheet can take.", "limits": "This is one ordered interface at 0 K, with one dopant atom in each cell. It has no steps, dislocations, vacancies, clusters or second phases, which can dominate a real sample, and nothing tests whether so much of the dopant would dissolve.", "interface": "Calculated figures here are r²SCAN's, unless another method is named. The slab has 29 Å of Si(001), at r²SCAN's lattice constant (a = 5.444 Å), under 15 Å of SiO₂. The oxide is one small network of SiO₄ tetrahedra, of about 2.2 g/cm³ on average, which stands in for the glass but repeats with the cell. The middle of its widest cage is about 2.9 Å from the nearest atom. No bond dangles, and hydrogen closes both outer faces. The cell has four Si atoms that bond both to O and to the semiconductor, with which they are counted. They lie in one plane, and each has two O neighbours. Two O atoms each bridge two of them. It is from 288 networks that were annealed by switching bonds under a model of springs. Of the denser ones with this bonding, the learned potential PET-MAD picked and annealed four of low energy, and r²SCAN's energies chose among those. A real interface has many local structures, and this is only one. It was relaxed in r²SCAN with its top free, and its outer atoms at both ends are held from then on. Two dozen coolings of 3 ps with PET-MAD, which began at 700 to 1900 K, reached no lower structure (by more than 0.015 eV, once r²SCAN had relaxed the nearest).", "definitions": "The segregation energy is that of the cell with Se on the lowest site found at the interface, less that with it on the lowest found in one side's interior, both in place of Si. It is negative where the dopant prefers the interface, which reaches from about 3.9 Å under the boundary to 4.3 Å over it. The boundary is the height at which Si, below, meets SiO₂. The energies in sites count from that lowest site at the interface. Every cell is neutral and has one dopant, so in an interior too the dopants form a sheet. Its carriers can pass to the other side, 1 to 2 nm away, so that reference isn't a bulk crystal's at a set Fermi level. The shift, or potential step, is the rise that the dopant gives to the bands of SiO₂ against those of Si, from the electrostatic potential at each side's deep atoms. Se was also tried in place of O or as an interstitial, with DFT only where the potential put that near the lowest. Sites that replace different atoms are compared at the chemical potentials that the crystals Si and SiO₂ set, which is the oxygen-poor limit, with silica or germania in the quartz form.", "warnings": ["Some of these results are doubtful; see the notes after them."], "dopant_density_in_1e14_per_cm2": 1.69, "segregation_energy_eV": {"from the interior of Si": {"r2SCAN": null, "HSE06": null}, "from the interior of SiO₂": {"r2SCAN": null, "HSE06": null}}, "potential_step_eV": {"r2SCAN": null, "HSE06": null}, "lowest_site_at_the_interface": {"relaxed_in": "r2SCAN", "place": "the second atomic layer of Si", "sort": "in place of Si", "height_over_the_boundary_A": -1.7, "neighbours": "2 Si at 2.33 to 2.34 Å", "replaces_atom": 7, "an_atom_beside_it_bonds_to_one_beside_its_copy_in_the_next_cell": true, "largest_move_of_another_atom_A": 0.8}, "partition_energy_eV": {"inside SiO₂ less inside Si": {"r2SCAN": null, "HSE06": null}}, "at_a_lower_density_in_r2SCAN": {"dopant_density_in_1e14_per_cm2": 0.42, "segregation_energy_eV": {"from the interior of Si": 0.12, "from the interior of SiO₂": null}, "potential_step_eV": -0.44, "neighbours_at_the_interface": "3 Si at 2.42 to 2.48 Å"}, "over_all_sorts_of_site_in_r2SCAN": {"lowest_sort": {"at the interface": "in place of O", "inside Si": "in place of Si"}, "segregation_energy_eV": {"from the interior of Si": -1.68}, "potential_step_eV": -0.08}, "sites": [{"relaxed_in": "r2SCAN", "place": "the interior of Si", "sort": "in place of Si", "height_over_the_boundary_A": -12.7, "neighbours": "4 Si at 2.55 to 2.56 Å", "replaces_atom": 37, "counts_as_the_interface": false, "energy_eV": {"r2SCAN": 0.73, "HSE06": 0.86}}, {"relaxed_in": "r2SCAN", "place": "the sixth atomic layer of Si", "sort": "in place of Si", "height_over_the_boundary_A": -7.3, "neighbours": "4 Si at 2.53 to 2.57 Å", "replaces_atom": 24, "counts_as_the_interface": false, "energy_eV": {"r2SCAN": 0.79}, "raises_the_upper_ends_levels_against_the_lowers_by_eV": {"r2SCAN": -0.22}}, {"relaxed_in": "r2SCAN", "place": "the third atomic layer of Si", "sort": "in place of Si", "height_over_the_boundary_A": -3.3, "neighbours": "2 Si at 2.34 to 2.35 Å", "replaces_atom": 12, "an_atom_beside_it_bonds_to_one_beside_its_copy_in_the_next_cell": true, "largest_move_of_another_atom_A": 0.9, "counts_as_the_interface": true, "energy_eV": {"r2SCAN": 0.22}, "potential_step_eV": {"r2SCAN": null}}, {"relaxed_in": "r2SCAN", "place": "the third atomic layer of Si", "sort": "in place of Si", "height_over_the_boundary_A": -3.2, "neighbours": "4 Si at 2.50 to 2.62 Å", "replaces_atom": 10, "counts_as_the_interface": true, "energy_eV": {"r2SCAN": 0.97}, "potential_step_eV": {"r2SCAN": -0.28}}, {"relaxed_in": "r2SCAN", "place": "the second atomic layer of Si", "sort": "in place of Si", "height_over_the_boundary_A": -1.8, "neighbours": "2 Si at 2.33 Å", "replaces_atom": 5, "an_atom_beside_it_bonds_to_one_beside_its_copy_in_the_next_cell": true, "largest_move_of_another_atom_A": 0.8, "counts_as_the_interface": true, "energy_eV": {"r2SCAN": 0.06}, "potential_step_eV": {"r2SCAN": null}}, {"relaxed_in": "r2SCAN", "place": "the second atomic layer of Si", "sort": "in place of Si", "height_over_the_boundary_A": -1.7, "neighbours": "2 Si at 2.33 to 2.34 Å", "replaces_atom": 7, "an_atom_beside_it_bonds_to_one_beside_its_copy_in_the_next_cell": true, "largest_move_of_another_atom_A": 0.8, "counts_as_the_interface": true, "energy_eV": {"r2SCAN": 0.0, "HSE06": 0.0}, "potential_step_eV": {"r2SCAN": null, "HSE06": null}}, {"relaxed_in": "r2SCAN", "place": "the second atomic layer of Si", "sort": "in place of Si", "height_over_the_boundary_A": -1.6, "neighbours": "2 Si at 2.32 Å", "replaces_atom": 6, "an_atom_beside_it_bonds_to_one_beside_its_copy_in_the_next_cell": true, "largest_move_of_another_atom_A": 0.8, "counts_as_the_interface": true, "energy_eV": {"r2SCAN": 0.06}, "potential_step_eV": {"r2SCAN": null}}, {"relaxed_in": "r2SCAN", "place": "the second atomic layer of Si", "sort": "in place of Si", "height_over_the_boundary_A": -1.5, "neighbours": "2 Si at 2.32 Å", "replaces_atom": 8, "an_atom_beside_it_bonds_to_one_beside_its_copy_in_the_next_cell": true, "largest_move_of_another_atom_A": 0.8, "counts_as_the_interface": true, "energy_eV": {"r2SCAN": 0.0, "HSE06": 0.01}, "potential_step_eV": {"r2SCAN": null, "HSE06": null}}, {"relaxed_in": "r2SCAN", "place": "the first atomic layer of Si", "sort": "in place of Si", "height_over_the_boundary_A": -0.3, "neighbours": "2 O at 1.94 to 1.98 Å and 2 Si at 2.44 to 2.47 Å", "replaces_atom": 4, "largest_move_of_another_atom_A": 1.1, "counts_as_the_interface": true, "energy_eV": {"r2SCAN": 3.18}, "potential_step_eV": {"r2SCAN": 0.11}}, {"relaxed_in": "r2SCAN", "place": "the interface", "sort": "in place of O", "height_over_the_boundary_A": 0.6, "neighbours": "2 Si at 2.22 to 2.24 Å", "replaces_atom": 138, "moved_off_that_site_A": 0.8, "largest_move_of_another_atom_A": 0.7, "counts_as_the_interface": true, "energy_eV": {"r2SCAN": -0.94}, "potential_step_eV": {"r2SCAN": 0.03}}, {"relaxed_in": "r2SCAN", "place": "the interface", "sort": "in place of O", "height_over_the_boundary_A": 2.2, "neighbours": "2 Si at 2.22 to 2.25 Å", "replaces_atom": 157, "moved_off_that_site_A": 0.7, "largest_move_of_another_atom_A": 0.6, "counts_as_the_interface": true, "energy_eV": {"r2SCAN": -0.95, "HSE06": -0.91}, "potential_step_eV": {"r2SCAN": -0.08, "HSE06": -0.08}}, {"relaxed_in": "r2SCAN", "place": "the interior of SiO₂", "sort": "in place of Si", "height_over_the_boundary_A": 6.8, "neighbours": "4 O at 1.73 to 1.91 Å", "replaces_atom": 97, "largest_move_of_another_atom_A": 0.9, "counts_as_the_interface": false, "energy_eV": {"r2SCAN": 7.64}, "raises_the_upper_ends_levels_against_the_lowers_by_eV": {"r2SCAN": 0.32}}, {"relaxed_in": "r2SCAN", "place": "the interior of SiO₂", "sort": "in place of O", "height_over_the_boundary_A": 7.2, "neighbours": "2 Si at 2.21 to 2.22 Å", "replaces_atom": 144, "moved_off_that_site_A": 0.9, "counts_as_the_interface": false, "energy_eV": {"r2SCAN": -0.86}}, {"relaxed_in": "r2SCAN", "place": "the interior of SiO₂", "sort": "in place of Si", "height_over_the_boundary_A": 8.7, "neighbours": "4 O at 1.72 to 1.98 Å", "replaces_atom": 107, "moved_off_that_site_A": 0.5, "largest_move_of_another_atom_A": 0.8, "counts_as_the_interface": false, "energy_eV": {"r2SCAN": 7.54, "HSE06": 7.47}, "raises_the_upper_ends_levels_against_the_lowers_by_eV": {"r2SCAN": -0.31}}, {"relaxed_in": "r2SCAN", "place": "the interior of SiO₂", "sort": "in place of O", "height_over_the_boundary_A": 9.7, "neighbours": "2 Si at 2.21 to 2.25 Å", "replaces_atom": 135, "moved_off_that_site_A": 0.9, "counts_as_the_interface": false, "energy_eV": {"r2SCAN": -0.81}}], "change_in_an_electrons_potential_energy": {"about": "In r²SCAN, with the dopant on that lowest site: the median over the other atoms in slices of 4 Å, against the deep atoms of Si.", "height_over_the_boundary_A": [-29, -26, -22, -18, -14, -10, -6, -2, 3, 7, 10, 14], "eV": [0.0, 0.0, 0.0, 0.0, 0.0, 0.0, -0.08, -0.28, -0.34, -0.34, -0.35, -0.35]}, "why_null": ["For r²SCAN's segregation energy from Si, HSE06's segregation energy from Si, r²SCAN's shift, HSE06's shift and a shift in sites: a site's form may exist only in a dense sheet, and no wider cell bore it out.", "For r²SCAN's segregation energy from SiO₂, HSE06's segregation energy from SiO₂, r²SCAN's partition energy, HSE06's partition energy and the lower density's energy from SiO₂: such values for the interior of SiO₂ missed measurements by 2.5 eV or more, so the calculated energies in the oxide are given only in sites."], "structures": {"about": "Cartesian positions in Å, both relaxed in r²SCAN. The doped one has the lowest site at the interface, and began from PET-MAD's relaxed structure. Atoms count from 1.", "cell": [[7.6995, 0.0, 0.0], [0.0, 7.6995, 0.0], [0.0, 0.0, 59.0747]], "boundary_z": 36.48, "held_atoms": [81, 82, 83, 84, 85, 86, 87, 88, 89, 90, 91, 92, 93, 94, 95, 96, 103, 106, 109, 113, 117, 118, 119, 120, 122, 126, 132, 148, 150, 155], "clean": ["Si 3.843 2.349 35.931", "Si 3.910 5.507 36.017", "Si 7.666 1.525 35.892", "Si 0.000 6.081 36.007", "Si 5.747 1.912 34.605", "Si 5.798 5.778 34.652", "Si 1.916 1.953 34.639", "Si 1.952 5.795 34.719", "Si 5.817 3.858 33.279", "Si 5.726 7.686 33.264", "Si 1.970 0.003 33.310", "Si 1.887 3.890 33.304", "Si 3.845 3.860 31.965", "Si 3.836 7.684 31.887", "Si 0.009 0.011 31.967", "Si 0.009 3.881 31.897", "Si 3.846 1.942 30.580", "Si 3.842 5.756 30.556", "Si 0.011 1.927 30.582", "Si 0.001 5.809 30.562", "Si 5.778 1.935 29.223", "Si 5.774 5.785 29.205", "Si 1.927 1.933 29.210", "Si 1.921 5.780 29.196", "Si 5.781 3.855 27.851", "Si 5.770 0.014 27.851", "Si 1.930 0.010 27.845", "Si 1.918 3.853 27.842", "Si 3.852 3.856 26.491", "Si 3.852 0.011 26.482", "Si 7.698 0.009 26.491", "Si 7.697 3.853 26.480", "Si 3.851 1.935 25.123", "Si 3.852 5.781 25.127", "Si 7.698 1.928 25.121", "Si 7.698 5.783 25.127", "Si 5.774 1.931 23.760", "Si 5.775 5.781 23.764", "Si 1.925 1.932 23.763", "Si 1.925 5.781 23.766", "Si 5.775 3.856 22.401", "Si 5.774 0.005 22.401", "Si 1.926 0.005 22.403", "Si 1.924 3.857 22.403", "Si 3.849 3.856 21.041", "Si 3.849 0.005 21.039", "Si 0.000 0.005 21.041", "Si 0.000 3.856 21.040", "Si 3.850 1.930 19.680", "Si 3.849 5.779 19.678", "Si 0.000 1.930 19.680", "Si 0.000 5.780 19.679", "Si 5.775 1.929 18.319", "Si 5.775 5.779 18.318", "Si 1.925 1.929 18.318", "Si 1.925 5.779 18.317", "Si 5.775 3.854 16.957", "Si 5.775 0.004 16.957", "Si 1.925 0.004 16.957", "Si 1.925 3.854 16.956", "Si 3.850 3.853 15.596", "Si 3.850 0.003 15.595", "Si 0.000 0.003 15.596", "Si 0.000 3.853 15.595", "Si 3.850 1.928 14.234", "Si 3.850 5.777 14.235", "Si 0.000 1.928 14.234", "Si 0.000 5.778 14.234", "Si 5.775 1.927 12.873", "Si 5.775 5.777 12.874", "Si 1.925 1.927 12.873", "Si 1.925 5.777 12.874", "Si 5.775 3.852 11.513", "Si 5.775 0.002 11.513", "Si 1.925 0.002 11.513", "Si 1.925 3.852 11.513", "Si 3.850 3.850 10.153", "Si 3.850 0.000 10.153", "Si 7.700 0.000 10.153", "Si 7.700 3.850 10.153", "Si 3.850 1.925 8.796", "Si 3.850 5.775 8.796", "Si 0.000 1.925 8.796", "Si 0.000 5.775 8.796", "Si 5.775 1.925 7.435", "Si 5.775 5.775 7.435", "Si 1.925 1.925 7.435", "Si 1.925 5.775 7.435", "H 5.775 0.771 6.500", "H 5.775 3.079 6.500", "H 5.775 6.929 6.500", "H 5.775 4.621 6.500", "H 1.925 3.079 6.500", "H 1.925 0.771 6.500", "H 1.925 4.621 6.500", "H 1.925 6.929 6.500", "Si 2.503 0.457 43.244", "Si 2.191 3.413 42.902", "Si 4.037 0.150 38.207", "Si 5.508 4.362 40.157", "Si 4.369 4.125 49.252", "Si 5.080 4.545 43.106", "Si 2.013 3.015 51.055", "Si 2.470 4.147 39.978", "Si 6.377 7.444 40.085", "Si 1.561 7.623 50.669", "Si 7.018 1.248 45.543", "Si 1.193 6.640 45.684", "Si 6.255 0.644 50.595", "Si 7.571 4.039 44.654", "Si 5.582 0.017 43.004", "Si 5.006 1.425 47.889", "Si 6.701 3.592 51.201", "Si 0.070 3.739 38.158", "Si 3.050 6.673 48.126", "Si 1.749 7.223 40.291", "H 6.533 4.315 52.465", "H 2.274 3.100 52.499", "H 2.160 6.969 51.837", "H 5.153 7.504 51.079", "O 2.300 6.230 46.774", "O 3.147 3.852 50.273", "O 1.985 6.841 49.324", "O 1.953 0.068 41.785", "O 5.694 1.403 46.439", "O 6.261 2.039 51.434", "O 0.322 0.186 46.231", "O 2.261 3.235 41.296", "O 6.003 3.924 44.262", "O 5.458 6.111 43.092", "O 6.636 3.599 39.301", "O 7.649 7.562 50.820", "O 7.560 2.498 37.176", "O 2.856 0.152 39.306", "O 0.103 2.668 45.480", "O 6.081 0.992 49.020", "O 3.902 3.915 36.449", "O 7.693 7.671 36.447", "O 3.782 0.385 47.885", "O 0.258 7.572 39.765", "O 0.201 5.372 45.500", "O 6.602 0.662 44.080", "O 5.896 5.915 40.153", "O 3.508 4.247 43.390", "O 1.961 5.629 40.343", "O 6.090 0.429 41.524", "O 5.486 3.861 41.692", "O 0.554 3.650 50.724", "O 3.995 6.453 37.362", "O 2.066 1.465 50.578", "O 1.931 7.089 44.309", "O 3.784 1.404 37.243", "O 7.637 5.158 37.368", "O 4.124 5.525 48.493", "O 5.765 4.254 50.058", "O 0.829 4.162 43.343", "O 5.475 0.402 38.914", "O 4.458 2.914 48.187", "O 4.105 0.566 43.270", "O 1.557 3.595 38.774", "O 2.056 1.963 43.591", "O 4.027 4.136 39.540"], "doped": ["Si 3.849 2.372 35.964", "Si 3.954 5.516 36.027", "Si 7.631 1.494 35.950", "Si -0.044 6.062 36.014", "Si 5.741 1.915 34.549", "Si 5.798 5.775 34.594", "Se 1.880 1.985 34.766", "Si 1.958 5.806 34.858", "Si 5.838 3.864 33.215", "Si 5.715 7.681 33.204", "Si 1.931 -0.712 32.849", "Si 1.939 4.612 32.853", "Si 3.924 3.916 31.821", "Si 3.876 7.660 31.762", "Si -0.062 -0.039 31.821", "Si -0.010 3.907 31.782", "Si 3.845 1.951 30.499", "Si 3.939 5.773 30.365", "Si 0.026 1.926 30.502", "Si -0.076 5.792 30.377", "Si 5.786 1.937 29.129", "Si 5.785 5.783 28.946", "Si 1.934 1.933 29.110", "Si 1.929 5.780 29.109", "Si 5.786 3.816 27.688", "Si 5.784 0.053 27.691", "Si 1.940 0.007 27.740", "Si 1.926 3.857 27.738", "Si 3.844 3.839 26.358", "Si 3.849 0.024 26.353", "Si 7.723 0.025 26.358", "Si 7.718 3.839 26.349", "Si 3.842 1.933 24.979", "Si 3.858 5.780 25.011", "Si 7.725 1.929 24.976", "Si 7.709 5.783 25.010", "Si 5.782 1.930 23.637", "Si 5.783 5.780 23.647", "Si 1.934 1.930 23.606", "Si 1.934 5.781 23.643", "Si 5.783 3.857 22.279", "Si 5.781 0.002 22.278", "Si 1.933 -0.003 22.266", "Si 1.932 3.864 22.267", "Si 3.860 3.858 20.912", "Si 3.860 0.000 20.911", "Si 0.004 0.000 20.912", "Si 0.005 3.858 20.912", "Si 3.857 1.929 19.555", "Si 3.859 5.778 19.547", "Si 0.005 1.929 19.555", "Si 0.003 5.779 19.547", "Si 5.780 1.928 18.192", "Si 5.780 5.778 18.184", "Si 1.931 1.928 18.194", "Si 1.930 5.778 18.190", "Si 5.779 3.851 16.828", "Si 5.779 0.005 16.828", "Si 1.929 0.004 16.831", "Si 1.929 3.852 16.831", "Si 3.853 3.851 15.469", "Si 3.853 0.003 15.469", "Si 0.005 0.003 15.469", "Si 0.005 3.851 15.469", "Si 3.852 1.927 14.107", "Si 3.852 5.777 14.109", "Si 0.004 1.927 14.107", "Si 0.003 5.777 14.109", "Si 5.777 1.926 12.748", "Si 5.777 5.776 12.748", "Si 1.928 1.926 12.746", "Si 1.928 5.776 12.748", "Si 5.776 3.851 11.388", "Si 5.776 0.001 11.388", "Si 1.926 0.001 11.387", "Si 1.926 3.851 11.387", "Si 3.851 3.850 10.028", "Si 3.851 0.000 10.028", "Si 7.701 0.000 10.029", "Si 7.701 3.850 10.028", "Si 3.850 1.925 8.671", "Si 3.850 5.775 8.671", "Si 0.000 1.925 8.671", "Si 0.000 5.775 8.671", "Si 5.775 1.925 7.310", "Si 5.775 5.775 7.310", "Si 1.925 1.925 7.310", "Si 1.925 5.775 7.310", "H 5.775 0.771 6.376", "H 5.775 3.079 6.376", "H 5.775 6.929 6.376", "H 5.775 4.621 6.376", "H 1.925 3.079 6.376", "H 1.925 0.771 6.376", "H 1.925 4.621 6.376", "H 1.925 6.929 6.376", "Si 2.505 0.474 43.248", "Si 2.152 3.417 42.898", "Si 4.059 0.155 38.215", "Si 5.486 4.375 40.174", "Si 4.369 4.125 49.252", "Si 5.036 4.561 43.125", "Si 2.013 3.015 51.055", "Si 2.446 4.152 39.975", "Si 6.373 7.455 40.112", "Si 1.561 7.623 50.669", "Si 7.023 1.259 45.551", "Si 1.196 6.652 45.682", "Si 6.255 0.644 50.595", "Si 7.545 4.060 44.655", "Si 5.564 0.034 43.030", "Si 5.003 1.424 47.892", "Si 6.701 3.592 51.201", "Si 0.030 3.726 38.177", "Si 3.048 6.672 48.125", "Si 1.751 7.225 40.290", "H 6.533 4.315 52.465", "H 2.274 3.100 52.499", "H 2.160 6.969 51.837", "H 5.153 7.504 51.079", "O 2.299 6.229 46.771", "O 3.147 3.852 50.273", "O 1.984 6.840 49.324", "O 2.002 0.073 41.775", "O 5.696 1.400 46.445", "O 6.261 2.039 51.434", "O 0.344 0.209 46.234", "O 2.233 3.238 41.292", "O 5.972 3.953 44.280", "O 5.387 6.133 43.113", "O 6.619 3.593 39.342", "O 7.649 7.562 50.820", "O 7.515 2.448 37.236", "O 2.842 0.132 39.273", "O 0.084 2.692 45.483", "O 6.080 0.990 49.020", "O 3.968 3.921 36.477", "O 7.604 7.648 36.485", "O 3.780 0.384 47.886", "O 0.253 7.588 39.792", "O 0.191 5.394 45.494", "O 6.606 0.657 44.096", "O 5.887 5.926 40.160", "O 3.468 4.243 43.404", "O 1.936 5.630 40.348", "O 6.087 0.431 41.553", "O 5.450 3.883 41.712", "O 0.554 3.650 50.724", "O 4.093 6.465 37.368", "O 2.066 1.465 50.578", "O 1.937 7.093 44.304", "O 3.810 1.422 37.261", "O 7.544 5.123 37.365", "O 4.123 5.524 48.492", "O 5.765 4.254 50.058", "O 0.790 4.171 43.334", "O 5.471 0.439 38.958", "O 4.456 2.914 48.188", "O 4.104 0.630 43.305", "O 1.535 3.611 38.762", "O 2.007 1.966 43.583", "O 4.007 4.149 39.547"]}, "notes_on_the_results": {"warnings": ["At the interface r²SCAN puts Se 0.95 eV lower in place of O, so the main values aren't those of its lowest site.", "On one or more of the main sites, an atom beside Se bonds to one beside its copy in the next cell. A lone dopant may not be able to take that form, so any values at the lower density are the better guide.", "A form of the main sites' sort that r²SCAN puts up to 0.3 eV lower was set aside, in which an atom beside Se bonds to one beside its copy in the next cell. Where such forms were tried in a wider cell of bulk-like Si, they didn't survive."]}, "run_times": ["r²SCAN relaxation in our DFT code, 71 runs (162 atoms): 82 to 528 s each on 16 vCPUs (AMD EPYC, Intel Xeon).", "search of the dopant's sites with the learned potential PET-MAD (162 atoms): 844 s on 16 vCPUs (Intel Xeon).", "r²SCAN single point in our DFT code, 33 runs (2 to 162 atoms): 4 to 522 s each on 16 vCPUs (AMD EPYC, Intel Xeon).", "HSE06 single point in our DFT code, 6 runs (162 atoms): 134 to 219 s each on 32 vCPUs (AMD EPYC).", "HSE06 single point in our DFT code, 8 runs (2 to 162 atoms): 7 to 159 s each on 16 vCPUs (AMD EPYC).", "r²SCAN relaxation in our DFT code, 5 runs (648 atoms): 198 to 1,683 s each on 60 vCPUs (Intel Xeon).", "r²SCAN single point in our DFT code, 5 runs (648 atoms): 123 to 550 s each on 32 vCPUs (AMD EPYC).", "r²SCAN band edges of a bulk crystal in our DFT code, 2 runs (2 atoms): 4 to 5 s each on 16 vCPUs (AMD EPYC).", "HSE06 band edges of a bulk crystal in our DFT code (2 atoms): 6 s on 16 vCPUs (AMD EPYC)."]}